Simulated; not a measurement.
{"material": "amorphous SiO₂/largely crystalline HfO₂ with an oxide layer of 50% Ga and 50% Po", "family": "dipole layers between amorphous silica and largely crystalline hafnia", "design": {"dopant": "Ga", "codopant": "Po", "share": 50}, "added_cations_1e14_per_cm2": {"Ga": 3.63, "Po": 3.63}, "method": "Learned potentials made this structure. NEP89 quenched the two films, and PET-MAD relaxed them, and then, with every mass set to 25 u, melted the middle of the stack at 5000 K, held it at 3200 K for 4.5 ps, cooled it to 1400 K in 9 ps and then to 100 K, and relaxed it. r²SCAN at 500 eV (PAW, Γ point, dipole correction) then relaxed it for up to 12 steps, towards 0.12 eV/Å. Atoms tagged 0 stayed where the potentials put them, and those tagged 2 moved as one body. The undoped stacks' and crystalline oxides' values were calculated beforehand in the DFT code, with the same PAW files. A threshold shift is the vacuum step of a blank, which is the same stack with a layer of HfO₂, less this stack's.", "check_against_measurements": "This method missed its check: for six elements, differences between mean shifts were 0.32 V off, where 0.25 was allowed and predicting no change gives 0.44. That supports a large change's direction, and not its size. The other quantities are unchecked. No measured shift was compared for Ga. No measured shift was compared for Po.", "limits": "There is no silicon channel, gate metal or fixed charge, and the layer was put at the interface by hand. The potentials have no explicit long-range electrostatics. PET-MAD's energies favour large dipoles more than r²SCAN's do, so it probably exaggerates differences between layers. The slab's free faces can set its gap. The melt's height is fixed by an assumed volume for each oxide, which the added thickness mostly repeats.", "note": "This is one small glass. Its step scatters from glass to glass by 0.6 to 1.2 V, depending on the layer, so only the mean of many is a prediction. A state's shares are as the DFT code divides it among the atoms, and another division would give other shares.", "zero_of_the_shifts": "The blank only adds HfO₂ to HfO₂, which should shift nothing, yet its vacuum step lies 0.26 ± 0.05 V from that of the stack with no layer, for an unknown cause. So the zero of these shifts is unsure by about that much, and those from the blank were mostly more negative than the measured ones.", "threshold_shift_of_all_cells_V": {"mean": -0.516, "standard_error": 0.066, "cells": 127, "mean_from_the_stack_with_no_layer": -0.252}, "r2SCAN": {"vacuum_step_hafnia_less_silica_eV": -1.617, "slab_gap_eV": 3.49, "highest_filled_state_shares": {"Si": 0.0, "O": 0.95, "Hf": 0.04, "Ga": 0.0, "Po": 0.0}, "lowest_empty_state_shares": {"Si": 0.01, "O": 0.44, "Hf": 0.09, "Ga": 0.01, "Po": 0.46}, "threshold_shift_V": 0.221, "largest_force_left_eV_per_angstrom": 0.081, "dopants": {"Ga": {"effective_coordination_number": 4.16, "oxygen_bond_angstrom": 1.875, "share_of_its_oxygens_on_Si": 0.27, "share_of_its_oxygens_on_Hf": 0.67}, "Po": {"effective_coordination_number": 4.13, "oxygen_bond_angstrom": 2.118, "share_of_its_oxygens_on_Si": 0.12, "share_of_its_oxygens_on_Hf": 0.69}}, "Si_O_Si_bridges": 42, "oxygens_on_one_Si": 12, "O_O_bonds": 0}, "structure_from_the_learned_potentials": {"cell_angstrom": [10.5, 10.5, 29.0], "elements": "Si O O Si O O O O O O O O O O Si O O O O Si O Si O Si O O O Si O O Si O Si Si O O O O O Si O O Si Si Si Si Si O O O O O O Si Si O O O Si Si Si Si O O O O O O Si Si O O O O Hf O O Hf Hf O O Hf O O O O O Hf Hf O O Hf Hf O O Hf O O O O O Hf O O O Hf Hf Hf O O Hf O O O Hf O O O O O O O O Hf O Hf Hf Hf Hf O O O O O O O O Hf Hf Hf Hf O O O O O Ga O Po Ga O O O O O O Ga O Po O O O Po Ga Po O", "tags": "1001111100110100100000001010110110011001000101000001100100111100111110012212212222211111122211212111212122211212122211221122112121112212122211111111111111111111111111", "positions_angstrom": [[6.024, 5.954, 9.654], [6.033, 1.217, 6.26], [3.886, 8.082, 8.576], [4.148, 6.302, 12.066], [2.791, 8.934, 11.584], [3.974, 5.07, 18.96], [10.348, 0.658, 9.499], [6.577, 4.547, 10.221], [4.447, 2.524, 7.987], [1.002, 2.716, 5.224], [4.73, 4.984, 12.773], [7.483, 2.137, 11.017], [8.086, 0.843, 7.946], [1.477, 7.789, 9.734], [3.244, 1.565, 8.517], [6.092, 9.52, 7.793], [0.348, 4.742, 12.719], [9.304, 9.105, 7.995], [6.905, 5.936, 5.989], [1.547, 9.244, 5.827], [5.449, 5.414, 8.239], [9.769, 4.477, 8.456], [0.288, 3.91, 7.356], [2.596, 6.413, 5.95], [8.226, 1.773, 17.358], [10.462, 9.365, 5.548], [6.605, 3.118, 13.269], [6.982, 0.121, 6.963], [5.809, 4.438, 15.276], [4.854, 6.429, 10.636], [2.14, 1.703, 5.838], [8.748, 4.352, 11.465], [6.965, 8.657, 10.534], [4.805, 9.402, 8.764], [7.857, 9.764, 5.894], [8.722, 3.36, 9.033], [2.568, 6.286, 11.711], [8.753, 5.523, 7.766], [1.642, 5.239, 5.352], [4.056, 2.104, 15.469], [5.622, 3.816, 6.088], [9.032, 7.354, 5.932], [8.516, 5.862, 6.202], [7.507, 1.948, 12.64], [4.952, 2.414, 6.436], [0.947, 1.448, 10.448], [9.152, 8.893, 6.36], [4.192, 6.049, 5.931], [2.104, 0.169, 5.286], [2.278, 7.878, 5.245], [9.487, 4.816, 5.341], [2.48, 1.68, 9.931], [5.643, 1.605, 15.718], [5.515, 5.344, 6.604], [2.284, 7.912, 8.328], [5.506, 9.388, 10.231], [2.138, 6.531, 7.505], [2.01, 1.713, 7.474], [9.007, 10.39, 8.946], [1.777, 7.686, 11.345], [10.357, 4.372, 11.228], [7.834, 3.584, 10.373], [3.814, 0.082, 8.354], [1.738, 9.137, 7.431], [0.037, 5.133, 9.769], [0.365, 2.886, 10.825], [7.013, 7.262, 9.624], [4.061, 2.926, 14.07], [5.318, 3.948, 13.837], [0.465, 4.179, 5.766], [3.65, 2.209, 5.489], [7.072, 8.323, 12.086], [7.301, 10.067, 23.71], [2.053, 3.056, 23.727], [9.337, 10.478, 17.097], [2.053, 10.06, 23.715], [4.496, 6.553, 23.776], [2.223, 8.546, 19.689], [5.925, 3.056, 22.236], [9.74, 3.06, 23.773], [7.3, 3.063, 23.703], [0.68, 10.061, 22.243], [9.742, 6.563, 23.767], [1.19, 6.6, 19.851], [0.868, 3.5, 15.207], [8.648, 10.419, 19.11], [9.063, 5.946, 18.8], [2.151, 9.973, 16.445], [7.672, 4.76, 19.616], [2.053, 6.563, 23.726], [4.496, 3.051, 23.771], [0.682, 3.062, 22.252], [2.053, 4.601, 19.612], [8.61, 3.051, 19.802], [10.066, 4.81, 21.958], [0.085, 8.14, 14.293], [2.089, 8.308, 21.764], [9.335, 8.437, 17.714], [6.239, 9.984, 20.13], [1.315, 4.978, 17.733], [7.337, 8.31, 21.759], [0.102, 6.853, 17.843], [10.064, 8.312, 21.952], [8.627, 4.043, 15.256], [2.092, 4.813, 21.771], [8.595, 8.311, 23.341], [3.345, 1.303, 23.349], [1.647, 1.26, 19.552], [5.653, 9.167, 14.671], [7.339, 4.818, 21.754], [7.447, 1.518, 19.496], [4.496, 10.053, 23.774], [8.746, 7.62, 14.513], [9.742, 10.061, 23.766], [8.592, 1.311, 23.338], [7.336, 1.311, 21.752], [2.974, 0.932, 15.299], [3.209, 10.388, 19.489], [10.064, 1.314, 21.954], [4.809, 1.304, 21.952], [0.802, 3.091, 20.124], [2.329, 8.856, 14.625], [4.814, 4.807, 21.961], [3.345, 8.303, 23.349], [7.796, 10.12, 15.846], [7.562, 9.1, 13.852], [8.592, 4.81, 23.341], [7.212, 3.187, 16.171], [5.927, 10.057, 22.241], [4.108, 7.995, 19.178], [6.625, 4.169, 17.863], [3.461, 6.641, 16.628], [2.089, 1.316, 21.764], [4.813, 8.304, 21.958], [3.104, 2.741, 19.433], [7.302, 6.562, 23.72], [3.717, 3.112, 16.716], [0.683, 6.561, 22.249], [5.931, 6.557, 22.246], [3.348, 4.804, 23.354], [4.798, 3.123, 18.525], [5.662, 1.293, 18.405], [1.07, 0.663, 11.864], [4.215, 9.907, 17.006], [9.12, 2.215, 13.205], [0.816, 9.993, 20.184], [5.917, 10.216, 16.168], [0.211, 9.722, 15.734], [2.107, 5.02, 15.803], [9.969, 3.878, 14.09], [0.977, 0.748, 17.696], [7.144, 0.486, 13.065], [6.045, 3.164, 20.157], [6.346, 8.808, 17.852], [0.557, 7.748, 12.388], [4.46, 7.475, 13.14], [10.14, 0.744, 12.871], [8.153, 9.73, 10.157], [7.744, 8.474, 19.37], [6.384, 6.452, 19.983], [9.52, 9.736, 13.444], [1.552, 8.396, 17.824], [3.838, 9.392, 13.326], [4.888, 9.96, 18.777], [4.973, 6.642, 17.915], [0.582, 6.562, 15.795]]}, "structure_after_r2SCAN": {"cell_angstrom": [10.5, 10.5, 29.0], "elements": "Si O O Si O O O O O O O O O O Si O O O O Si O Si O Si O O O Si O O Si O Si Si O O O O O Si O O Si Si Si Si Si O O O O O O Si Si O O O Si Si Si Si O O O O O O Si Si O O O O Hf O O Hf Hf O O Hf O O O O O Hf Hf O O Hf Hf O O Hf O O O O O Hf O O O Hf Hf Hf O O Hf O O O Hf O O O O O O O O Hf O Hf Hf Hf Hf O O O O O O O O Hf Hf Hf Hf O O O O O Ga O Po Ga O O O O O O Ga O Po O O O Po Ga Po O", "tags": "1001111100110100100000001010110110011001000101000001100100111100111110012212212222211111122211212111212122211212122211221122112121112212122211111111111111111111111111", "positions_angstrom": [[6.044, 5.927, 9.643], [6.033, 1.217, 6.26], [3.886, 8.082, 8.576], [4.076, 6.043, 11.994], [2.784, 8.711, 11.585], [3.845, 4.81, 18.824], [10.324, 0.646, 9.516], [6.619, 4.524, 10.197], [4.447, 2.524, 7.987], [1.002, 2.716, 5.224], [4.622, 4.656, 12.604], [7.426, 2.053, 10.942], [8.086, 0.843, 7.946], [1.426, 7.748, 9.689], [3.244, 1.565, 8.517], [6.092, 9.52, 7.793], [0.291, 4.649, 12.783], [9.304, 9.105, 7.995], [6.905, 5.936, 5.989], [1.547, 9.244, 5.827], [5.449, 5.414, 8.239], [9.769, 4.477, 8.456], [0.288, 3.91, 7.356], [2.596, 6.413, 5.95], [8.063, 1.517, 17.281], [10.462, 9.365, 5.548], [6.531, 2.856, 13.256], [6.982, 0.121, 6.963], [5.633, 4.182, 15.18], [4.894, 6.372, 10.663], [2.14, 1.703, 5.838], [8.738, 4.213, 11.498], [6.946, 8.613, 10.494], [4.805, 9.402, 8.764], [7.857, 9.764, 5.894], [8.745, 3.331, 9.026], [2.521, 6.061, 11.525], [8.753, 5.523, 7.766], [1.642, 5.239, 5.352], [3.922, 1.809, 15.352], [5.622, 3.816, 6.088], [9.032, 7.354, 5.932], [8.516, 5.862, 6.202], [7.451, 1.744, 12.544], [4.952, 2.414, 6.436], [0.955, 1.398, 10.46], [9.152, 8.893, 6.36], [4.192, 6.049, 5.931], [2.104, 0.169, 5.286], [2.278, 7.878, 5.245], [9.487, 4.816, 5.341], [2.48, 1.652, 9.935], [5.502, 1.31, 15.618], [5.515, 5.344, 6.604], [2.284, 7.912, 8.328], [5.499, 9.373, 10.232], [2.138, 6.531, 7.505], [2.01, 1.713, 7.474], [8.992, 10.378, 8.947], [1.746, 7.501, 11.268], [10.346, 4.302, 11.26], [7.834, 3.513, 10.354], [3.814, 0.082, 8.354], [1.738, 9.137, 7.431], [0.01, 5.088, 9.811], [0.4, 2.832, 10.882], [7.003, 7.247, 9.554], [3.948, 2.624, 13.946], [5.19, 3.668, 13.728], [0.465, 4.179, 5.766], [3.65, 2.209, 5.489], [7.002, 8.162, 12.02], [7.157, 9.802, 23.593], [1.909, 2.791, 23.61], [9.224, 10.2, 17.047], [1.909, 9.796, 23.598], [4.352, 6.288, 23.659], [2.079, 8.275, 19.583], [5.781, 2.792, 22.119], [9.596, 2.795, 23.656], [7.156, 2.799, 23.586], [0.536, 9.797, 22.127], [9.598, 6.299, 23.65], [1.043, 6.335, 19.743], [0.745, 3.188, 15.136], [8.499, 10.149, 19.034], [8.913, 5.693, 18.72], [2.01, 9.697, 16.361], [7.512, 4.496, 19.499], [1.909, 6.299, 23.609], [4.352, 2.786, 23.654], [0.538, 2.798, 22.136], [1.92, 4.333, 19.503], [8.462, 2.801, 19.698], [9.922, 4.546, 21.841], [-0.005, 7.867, 14.205], [1.945, 8.044, 21.647], [9.188, 8.162, 17.651], [6.077, 9.709, 20.019], [1.173, 4.689, 17.632], [7.193, 8.046, 21.642], [-0.049, 6.582, 17.744], [9.92, 8.048, 21.835], [8.505, 3.785, 15.194], [1.948, 4.549, 21.654], [8.451, 8.047, 23.224], [3.201, 1.039, 23.232], [1.51, 0.998, 19.454], [5.607, 8.869, 14.617], [7.195, 4.554, 21.638], [7.314, 1.264, 19.365], [4.352, 9.789, 23.657], [8.649, 7.37, 14.402], [9.598, 9.797, 23.65], [8.448, 1.046, 23.221], [7.192, 1.047, 21.635], [2.838, 0.637, 15.186], [3.057, 10.122, 19.357], [9.92, 1.05, 21.837], [4.665, 1.04, 21.835], [0.667, 2.831, 20.006], [2.22, 8.533, 14.598], [4.67, 4.543, 21.844], [3.201, 8.038, 23.232], [7.709, 9.891, 15.76], [7.511, 8.891, 13.786], [8.448, 4.546, 23.224], [7.066, 2.917, 16.052], [5.782, 9.792, 22.124], [3.963, 7.721, 19.062], [6.478, 3.912, 17.737], [3.294, 6.343, 16.508], [1.945, 1.051, 21.647], [4.669, 8.04, 21.841], [2.967, 2.481, 19.318], [7.158, 6.298, 23.603], [3.561, 2.823, 16.592], [0.539, 6.297, 22.132], [5.787, 6.293, 22.129], [3.204, 4.54, 23.237], [4.649, 2.853, 18.397], [5.503, 1.017, 18.282], [1.071, 0.548, 11.842], [4.076, 9.6, 16.891], [9.06, 1.991, 13.116], [0.681, 9.724, 20.068], [5.827, 9.927, 16.117], [0.081, 9.424, 15.67], [1.939, 4.73, 15.706], [9.86, 3.641, 14.03], [0.824, 0.475, 17.604], [7.095, 0.269, 12.94], [5.894, 2.904, 20.029], [6.215, 8.542, 17.734], [0.523, 7.513, 12.306], [4.296, 7.1, 13.212], [10.093, 0.518, 12.781], [8.143, 9.694, 10.161], [7.565, 8.19, 19.291], [6.271, 6.234, 19.846], [9.485, 9.506, 13.355], [1.406, 8.111, 17.728], [3.772, 9.036, 13.356], [4.739, 9.688, 18.664], [4.802, 6.382, 17.772], [0.431, 6.273, 15.694]]}, "run_times": ["melt and quench of 2 cells with the learned potential PET-MAD, 64 runs (166 atoms): 2,006 to 6,921 s each on 4 vCPUs (AMD EPYC, Intel Xeon).", "r²SCAN relaxation, 128 runs (166 atoms): 451 to 1,874 s each on 16 vCPUs (AMD EPYC, Intel Xeon).", "HSE06 single point, 4 runs (166 atoms): 658 to 1,834 s each on 16 vCPUs (AMD EPYC, Intel Xeon)."]}